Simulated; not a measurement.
{"material": "amorphous Nb₀.₉Hf₀.₁O₂.₄₅ on monolayer MoS₂", "family": "amorphous insulators on monolayer channels", "design": {"channel": "MoS2", "host": "Nb", "guest": "Hf", "share": 0.1, "nitrogen": 0}, "what": "one periodic stack of amorphous Nb₀.₉Hf₀.₁O₂.₄₅ and monolayer MoS₂, with two interfaces", "formula": "Hf3Mo12Nb28H8O80S24", "method": "A stack is periodic, with one perfect trigonal prismatic sheet of 12 formula units between the two faces of a film of the insulator. The film was melted and quenched alone by the learned potential PET-MAD, with every mass set to 25 u, and four hydrogens on each face, which extra anions balance (two H₂O in an oxide). Restraints kept it within 21 Å, the anions apart, and each hydrogen on an anion near its face. That potential, with D3's dispersion, laid the sheet on the film and set the stack's height. Then r²SCAN+rVV10 relaxed its atoms for up to about eight steps at Γ, and r²SCAN at one other k-point lined up the sheet and the film's middle by the potentials at their atoms. The insulator's edges are medians over 6 cells of the glass alone, which PET-MAD quenched and r²SCAN relaxed. They are from PBE0 with 1/ε∞ of exact exchange, in one snapshot of PET-MAD's zero-point and 300 K vibrations. The sheet is cut from the 2H crystal, as r²SCAN+rVV10 relaxes that. Its edges are the free sheet's in HSE06, each moved as spin–orbit coupling moves r²SCAN's. The code is our DFT code, but for the crystal, the spin–orbit shifts and the glass's ε∞, which are VASP's.", "check_against_measurements": {"summary": "This method failed its check, against 20 barriers for holes by photoemission on MoS₂ and WS₂ of one or more layers. A change of insulator was 1.31 eV off (root mean square), where 0.5 was allowed and predicting no change gives 1.28. The values were 1.0 eV off, and the worst, one each of TiO₂ and ZnO, 2.5 eV. Three changes of channel on silica were 0.95 eV off, against 0.57. Six conduction edges by internal photoemission were from 0.4 eV too low to 1.4 eV too high. These figures are from before hydrogen was tethered to the anions in the melt. The channel's gap, which the barrier for electrons subtracts, is unchecked, as are the density, the permittivity and the bonds.", "properties": {}}, "caveats": ["The barriers rest on the dipoles of the film's faces, which the potential and the assumed amount of hydrogen set, and the standard errors leave that out. The potential feels no long-range field, and nothing keeps a film unpolarised. So a stack's barriers are for the film's middle, between faces whose own can differ by 2 eV. An insulator that is grown on a sheet may meet it quite differently, and its screening of the sheet's gap isn't included.", "A stack has a gap if r²SCAN gives it over 0.3 eV at its one k-point. The others are averaged in, and the mean is unsound if they are the majority.", "By our own rule, a cell is partly crystallised if its cations' strongest Bragg peak is over half a perfect crystal's. Glassy ones have 0.15 to 0.4 of it, and some lie between.", "The hybrid's gaps of these glasses can miss those of real films by about 2 eV either way. Silica's is 9.9 eV against a measured 8.9 (Afanas'ev and Stesmans, 2000).", "The quick quench leaves defects in some films, such as molecules of water, or silicon with under four anions."], "this_stack": {"electron_barrier_ev": 0.192, "hole_barrier_ev": 3.076, "r2scan_gap_at_one_k_point_ev": 1.587}, "mean_of_all_stacks": {"electron_barrier_ev": 0.423, "hole_barrier_ev": 2.842, "percent_with_a_gap": 100.0}, "partly_crystallised": false, "strongest_bragg_peak_of_the_cations": 0.293, "closest_pair_across_without_hydrogen": {"atoms": "S–O", "angstrom": 2.86}, "hydrogens_on_no_anion": 0, "oxygens_with_two_or_more_hydrogens": 1, "quench_ps": 14.4, "structure_from_learned_potential": {"lattice_angstrom": [[11.0, 0.0, 0.0], [-5.5, 9.526, 0.0], [0.0, 0.0, 25.37]], "sites_fractional": [["Mo", 0.1671, 0.6544, 0.0604], ["S", 0.8336, 0.3202, 0.0], ["S", 0.8357, 0.3217, 0.1227], ["Mo", 0.3338, 0.9874, 0.0617], ["S", 0.0004, 0.6543, 0.9994], ["S", 0.0021, 0.6556, 0.122], ["Mo", 0.1669, 0.1545, 0.0613], ["S", 0.8343, 0.821, 0.9993], ["S", 0.8347, 0.821, 0.1217], ["Mo", 0.3344, 0.4883, 0.0612], ["S", 0.0011, 0.1547, 0.9995], ["S", 0.0001, 0.1547, 0.1224], ["Mo", 0.5007, 0.8215, 0.0614], ["S", 0.1674, 0.487, 0.9994], ["S", 0.167, 0.4883, 0.122], ["Mo", 0.5012, 0.3201, 0.0618], ["S", 0.1684, 0.9889, 0.0001], ["S", 0.166, 0.9876, 0.1225], ["Mo", 0.6679, 0.6548, 0.0607], ["S", 0.3356, 0.3214, 0.0007], ["S", 0.3338, 0.3215, 0.1227], ["Mo", 0.8345, 0.9878, 0.0608], ["S", 0.5006, 0.6554, 0.0001], ["S", 0.5016, 0.655, 0.1224], ["Mo", 0.6685, 0.1542, 0.062], ["S", 0.3345, 0.8222, 0.9996], ["S", 0.3323, 0.8203, 0.1222], ["Mo", 0.8353, 0.4874, 0.0612], ["S", 0.5018, 0.153, 0.0016], ["S", 0.5011, 0.1539, 0.1233], ["Mo", 0.0008, 0.821, 0.0606], ["S", 0.6678, 0.4865, 0.0004], ["S", 0.6681, 0.4885, 0.1222], ["Mo", 0.0005, 0.3206, 0.0609], ["S", 0.6672, 0.9883, 0.9999], ["S", 0.6683, 0.9874, 0.1228], ["O", 0.9056, 0.7798, 0.33], ["Hf", 0.0897, 0.8389, 0.8211], ["O", 0.4778, 0.0741, 0.7841], ["O", 0.5681, 0.5626, 0.7713], ["O", 0.7995, 0.349, 0.2582], ["O", 0.7942, 0.7246, 0.6835], ["O", 0.7906, 0.0868, 0.5747], ["O", 0.2822, 0.2323, 0.6982], ["O", 0.2843, 0.1466, 0.5943], ["O", 0.5694, 0.3266, 0.7198], ["O", 0.7018, 0.8183, 0.3972], ["Nb", 0.4787, 0.8959, 0.2788], ["O", 0.7765, 0.1013, 0.7695], ["Nb", 0.1803, 0.6931, 0.5784], ["O", 0.7705, 0.4016, 0.4548], ["O", 0.9441, 0.6485, 0.8582], ["O", 0.9617, 0.3387, 0.5121], ["Nb", 0.9294, 0.1628, 0.5253], ["Nb", 0.7045, 0.8749, 0.5792], ["O", 0.1923, 0.9788, 0.7541], ["O", 0.8334, 0.6018, 0.2352], ["O", 0.9592, 0.1074, 0.8435], ["O", 0.7657, 0.4392, 0.3513], ["Nb", 0.4519, 0.727, 0.6817], ["O", 0.0303, 0.2391, 0.6558], ["Nb", 0.9593, 0.4966, 0.4721], ["O", 0.0092, 0.5966, 0.5345], ["O", 0.5037, 0.5896, 0.6722], ["O", 0.8092, 0.5465, 0.7539], ["O", 0.7029, 0.5869, 0.4059], ["O", 0.0759, 0.6555, 0.7767], ["O", 0.4586, 0.7701, 0.8643], ["O", 0.4026, 0.2506, 0.8033], ["O", 0.5574, 0.1965, 0.5842], ["O", 0.5804, 0.8646, 0.5316], ["O", 0.3475, 0.7487, 0.6288], ["O", 0.5813, 0.9678, 0.4299], ["O", 0.6918, 0.8253, 0.8225], ["Nb", 0.7805, 0.8472, 0.3061], ["O", 0.0738, 0.2763, 0.762], ["O", 0.4834, 0.3728, 0.5418], ["O", 0.1245, 0.975, 0.8736], ["O", 0.9477, 0.4067, 0.7322], ["O", 0.975, 0.666, 0.4337], ["O", 0.0047, 0.4109, 0.8457], ["O", 0.1588, 0.847, 0.5797], ["O", 0.2953, 0.7879, 0.4245], ["O", 0.3107, 0.7941, 0.3166], ["Nb", 0.5386, 0.2258, 0.8436], ["O", 0.5499, 0.5426, 0.8934], ["O", 0.2904, 0.6932, 0.5242], ["O", 0.6339, 0.4447, 0.6371], ["Nb", 0.9149, 0.5068, 0.8141], ["Nb", 0.2238, 0.6527, 0.3726], ["O", 0.2969, 0.4866, 0.8246], ["O", 0.2255, 0.0599, 0.501], ["O", 0.6259, 0.9018, 0.3173], ["Hf", 0.5092, 0.6282, 0.8361], ["O", 0.5023, 0.2342, 0.4629], ["O", 0.6309, 0.864, 0.6479], ["Nb", 0.8473, 0.9784, 0.7953], ["O", 0.8865, 0.0259, 0.341], ["Nb", 0.9744, 0.864, 0.7003], ["Nb", 0.4112, 0.1578, 0.5255], ["O", 0.2749, 0.8426, 0.8311], ["Nb", 0.6778, 0.2456, 0.3134], ["Nb", 0.6025, 0.3784, 0.4105], ["O", 0.7526, 0.2111, 0.6714], ["Nb", 0.8988, 0.6316, 0.367], ["O", 0.2533, 0.5973, 0.713], ["O", 0.753, 0.1713, 0.3587], ["O", 0.9102, 0.0186, 0.7194], ["O", 0.4784, 0.815, 0.7511], ["O", 0.8836, 0.9145, 0.549], ["O", 0.1923, 0.2543, 0.8858], ["O", 0.6024, 0.646, 0.3161], ["Hf", 0.0922, 0.9815, 0.5618], ["O", 0.7242, 0.3633, 0.8321], ["Nb", 0.5283, 0.6199, 0.3981], ["O", 0.8749, 0.0842, 0.4563], ["Nb", 0.195, 0.2334, 0.6347], ["Nb", 0.4522, 0.8929, 0.8159], ["O", 0.0706, 0.5505, 0.6309], ["O", 0.4909, 0.265, 0.9041], ["O", 0.4665, 0.8088, 0.2206], ["Nb", 0.6611, 0.5346, 0.7178], ["O", 0.05, 0.6189, 0.3376], ["Nb", 0.5161, 0.4912, 0.596], ["O", 0.629, 0.6698, 0.5715], ["Nb", 0.3618, 0.1407, 0.7405], ["Nb", 0.7581, 0.0113, 0.3958], ["O", 0.5635, 0.0575, 0.8701], ["Nb", 0.4413, 0.8496, 0.4786], ["Nb", 0.6009, 0.2359, 0.6541], ["O", 0.3533, 0.5907, 0.3607], ["O", 0.3145, 0.4136, 0.6098], ["O", 0.4543, 0.4243, 0.4122], ["O", 0.0534, 0.9929, 0.6429], ["O", 0.4389, 0.0837, 0.6807], ["O", 0.9353, 0.8526, 0.7789], ["O", 0.4755, 0.6826, 0.4544], ["O", 0.0892, 0.1786, 0.5577], ["O", 0.0549, 0.7507, 0.6886], ["Nb", 0.1204, 0.3293, 0.8314], ["O", 0.093, 0.5049, 0.4229], ["O", 0.529, 0.2483, 0.354], ["O", 0.8097, 0.8659, 0.2389], ["O", 0.4232, 0.9885, 0.5143], ["O", 0.5469, 0.0949, 0.2703], ["Nb", 0.0835, 0.5845, 0.7044], ["Nb", 0.904, 0.2062, 0.7138], ["H", 0.5323, 0.6148, 0.2888], ["H", 0.8357, 0.4482, 0.2497], ["H", 0.8832, 0.7031, 0.2367], ["H", 0.7648, 0.5787, 0.2077], ["H", 0.1397, 0.0678, 0.8828], ["H", 0.5444, 0.4548, 0.9035], ["H", 0.2911, 0.3058, 0.8942], ["H", 0.5766, 0.038, 0.9062]]}, "structure_after_r2scan": {"lattice_angstrom": [[11.0, 0.0, 0.0], [-5.5, 9.526, 0.0], [0.0, 0.0, 25.37]], "sites_fractional": [["Mo", 0.1687, 0.6284, 0.06], ["S", 0.835, 0.2945, 0.9992], ["S", 0.8369, 0.2962, 0.1225], ["Mo", 0.3351, 0.9615, 0.0612], ["S", 0.002, 0.6283, 0.9985], ["S", 0.0032, 0.629, 0.1217], ["Mo", 0.1685, 0.1286, 0.061], ["S", 0.8349, 0.7951, 0.9987], ["S", 0.8361, 0.7949, 0.1219], ["Mo", 0.3357, 0.4624, 0.0612], ["S", 0.0019, 0.1279, 0.9991], ["S", 0.0018, 0.1285, 0.1224], ["Mo", 0.5018, 0.796, 0.0614], ["S", 0.1694, 0.4613, 0.9988], ["S", 0.1685, 0.4623, 0.1221], ["Mo", 0.5022, 0.2948, 0.0613], ["S", 0.1698, 0.9627, 0.9993], ["S", 0.1676, 0.9612, 0.1225], ["Mo", 0.6686, 0.629, 0.0607], ["S", 0.3363, 0.2959, 0.0001], ["S", 0.3353, 0.2952, 0.1227], ["Mo", 0.8355, 0.9617, 0.0608], ["S", 0.5015, 0.6302, 1.0], ["S", 0.5024, 0.6293, 0.1228], ["Mo", 0.6695, 0.1285, 0.0616], ["S", 0.3362, 0.7964, 0.999], ["S", 0.3331, 0.794, 0.122], ["Mo", 0.836, 0.4619, 0.0606], ["S", 0.5029, 0.1274, 0.0005], ["S", 0.5021, 0.1279, 0.1231], ["Mo", 0.0021, 0.7951, 0.0602], ["S", 0.6683, 0.4614, 0.9996], ["S", 0.6696, 0.4626, 0.1224], ["Mo", 0.0023, 0.2949, 0.0606], ["S", 0.6682, 0.9621, 0.9995], ["S", 0.6696, 0.9618, 0.1229], ["O", 0.9023, 0.7893, 0.3295], ["Hf", 0.0891, 0.8448, 0.8217], ["O", 0.4771, 0.0819, 0.7831], ["O", 0.5698, 0.5784, 0.7693], ["O", 0.8128, 0.3521, 0.261], ["O", 0.796, 0.733, 0.6829], ["O", 0.7864, 0.0958, 0.5739], ["O", 0.281, 0.2397, 0.6981], ["O", 0.2841, 0.1557, 0.5939], ["O", 0.5663, 0.3346, 0.719], ["O", 0.7001, 0.8252, 0.3987], ["Nb", 0.4771, 0.9045, 0.2798], ["O", 0.7743, 0.1058, 0.7692], ["Nb", 0.1754, 0.7012, 0.5782], ["O", 0.7702, 0.4119, 0.4527], ["O", 0.9455, 0.6563, 0.8586], ["O", 0.9597, 0.3496, 0.5119], ["Nb", 0.9281, 0.1746, 0.5257], ["Nb", 0.7022, 0.8841, 0.5791], ["O", 0.1892, 0.9853, 0.7529], ["O", 0.8425, 0.6056, 0.2394], ["O", 0.9575, 0.1162, 0.8441], ["O", 0.7602, 0.4465, 0.3494], ["Nb", 0.4501, 0.7344, 0.6811], ["O", 0.0284, 0.2472, 0.6562], ["Nb", 0.9578, 0.5089, 0.4714], ["O", 0.0046, 0.6071, 0.5347], ["O", 0.503, 0.5981, 0.671], ["O", 0.8071, 0.5523, 0.7542], ["O", 0.7006, 0.5947, 0.4047], ["O", 0.0747, 0.664, 0.7765], ["O", 0.4542, 0.773, 0.8628], ["O", 0.4025, 0.2574, 0.8033], ["O", 0.5567, 0.2065, 0.5844], ["O", 0.5752, 0.8697, 0.5319], ["O", 0.3453, 0.7541, 0.6284], ["O", 0.5783, 0.9729, 0.4303], ["O", 0.6929, 0.8343, 0.8247], ["Nb", 0.7768, 0.8555, 0.3052], ["O", 0.0718, 0.284, 0.7623], ["O", 0.4816, 0.3824, 0.5415], ["O", 0.1239, 0.9847, 0.8718], ["O", 0.9451, 0.4149, 0.7336], ["O", 0.9732, 0.6772, 0.4328], ["O", 0.0091, 0.421, 0.846], ["O", 0.1581, 0.8579, 0.5806], ["O", 0.291, 0.7952, 0.4246], ["O", 0.3061, 0.8027, 0.3166], ["Nb", 0.5393, 0.2307, 0.8437], ["O", 0.5551, 0.5422, 0.8891], ["O", 0.2848, 0.7008, 0.5241], ["O", 0.6337, 0.4533, 0.6368], ["Nb", 0.9151, 0.5126, 0.815], ["Nb", 0.2204, 0.6616, 0.3717], ["O", 0.2996, 0.4911, 0.8253], ["O", 0.2245, 0.0699, 0.5008], ["O", 0.6227, 0.911, 0.3203], ["Hf", 0.5108, 0.6338, 0.8361], ["O", 0.5036, 0.2451, 0.4637], ["O", 0.6297, 0.8732, 0.6477], ["Nb", 0.8485, 0.985, 0.7965], ["O", 0.8836, 0.0341, 0.3412], ["Nb", 0.9767, 0.8743, 0.7005], ["Nb", 0.4099, 0.1675, 0.526], ["O", 0.2776, 0.8544, 0.8299], ["Nb", 0.6806, 0.2533, 0.3137], ["Nb", 0.5987, 0.3845, 0.4094], ["O", 0.753, 0.2209, 0.6723], ["Nb", 0.8932, 0.6396, 0.3662], ["O", 0.2523, 0.6051, 0.7133], ["O", 0.7514, 0.1801, 0.3615], ["O", 0.9106, 0.0261, 0.72], ["O", 0.481, 0.8235, 0.7501], ["O", 0.8822, 0.9249, 0.5497], ["O", 0.1925, 0.2598, 0.8858], ["O", 0.5978, 0.6555, 0.3159], ["Hf", 0.0911, 0.9911, 0.5614], ["O", 0.7259, 0.3729, 0.8335], ["Nb", 0.5255, 0.628, 0.3977], ["O", 0.8741, 0.0917, 0.4573], ["Nb", 0.1931, 0.2414, 0.6352], ["Nb", 0.4543, 0.8999, 0.8156], ["O", 0.0694, 0.559, 0.6313], ["O", 0.485, 0.2546, 0.9047], ["O", 0.4697, 0.8149, 0.2232], ["Nb", 0.6629, 0.5447, 0.7173], ["O", 0.0445, 0.6256, 0.3374], ["Nb", 0.5165, 0.5009, 0.596], ["O", 0.6298, 0.6795, 0.5715], ["Nb", 0.3612, 0.1477, 0.741], ["Nb", 0.7581, 0.0181, 0.3962], ["O", 0.569, 0.0638, 0.8684], ["Nb", 0.4376, 0.8575, 0.4781], ["Nb", 0.6005, 0.2444, 0.6543], ["O", 0.3507, 0.6005, 0.3606], ["O", 0.314, 0.4206, 0.61], ["O", 0.4518, 0.432, 0.4109], ["O", 0.0552, 0.0032, 0.6429], ["O", 0.4369, 0.0921, 0.6799], ["O", 0.9348, 0.8591, 0.7791], ["O", 0.4717, 0.6895, 0.4541], ["O", 0.0869, 0.1878, 0.5588], ["O", 0.0534, 0.758, 0.6887], ["Nb", 0.122, 0.3369, 0.832], ["O", 0.0895, 0.5138, 0.4226], ["O", 0.5272, 0.2521, 0.3544], ["O", 0.8021, 0.879, 0.2385], ["O", 0.421, 0.9973, 0.5144], ["O", 0.548, 0.1035, 0.2711], ["Nb", 0.0816, 0.5912, 0.705], ["Nb", 0.9029, 0.2131, 0.7147], ["H", 0.5261, 0.6283, 0.2893], ["H", 0.8519, 0.4507, 0.2508], ["H", 0.9135, 0.7017, 0.2323], ["H", 0.7742, 0.5819, 0.2115], ["H", 0.1436, 0.0774, 0.8837], ["H", 0.5567, 0.4665, 0.9079], ["H", 0.2906, 0.3135, 0.8955], ["H", 0.5791, 0.0448, 0.905]]}, "definitions": "The barrier for holes is the channel's valence edge less the insulator's, and that for electrons is the insulator's conduction edge less the channel's. By our own rule, the glass's valence edge passes over one filled level for every 20 anions, which in oxides usually puts it 0.2 to 0.7 eV under the highest, and with nitrogen can put it further. Its conduction edge passes over up to as many empty levels that are spread over fewer than ten atoms.", "run_times": ["r²SCAN and HSE06 on the channel in our DFT code, 2 runs (3 to 12 atoms): 8 to 30 s each on 16 vCPUs (AMD EPYC, Intel Xeon).", "melt, quench and vibrations of the glass with PET-MAD, 6 runs (100 atoms): 1,700 to 2,120 s each on 4 vCPUs (AMD EPYC).", "r²SCAN relaxation of the glass in our DFT code, 6 runs (100 atoms): 446 to 1,122 s each on 16 vCPUs (AMD EPYC, Intel Xeon).", "levels of the glass in our DFT code, once with HSE06 and twice with dielectric-dependent PBE0, 6 runs (100 atoms): 338 to 763 s each on 16 vCPUs (AMD EPYC, Intel Xeon).", "melt and quench of the film with PET-MAD, 16 runs (119 atoms): 1,902 to 2,332 s each on 4 vCPUs (AMD EPYC).", "relaxation of the sheet on the film with PET-MAD and D3, 16 runs (155 atoms): 272 to 881 s each on 4 vCPUs (AMD EPYC, Intel Xeon).", "r²SCAN+rVV10 relaxation of the stack in our DFT code, 16 runs (155 atoms): 71 to 237 s each on 16 vCPUs (AMD EPYC, Intel Xeon)."]}